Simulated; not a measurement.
{"formula": "KCa3RhO6", "space_group": "R-3c", "property": "electric field gradients and quadrupole couplings", "method": {"name": "r²SCAN", "program": "dft", "known_error": "In our tests on 74 crystals, none a known magnet or with a U, 83 quadrupole couplings lay typically 10% from the measured ones, but small ones can be far off, and in four salts with nearly degenerate d orbitals Fe's Mössbauer splittings were mostly 1.6 to 3 times too large."}, "notes": ["The gradients are for atoms at rest. Vzz is the tensor's principal value of largest size. A coupling is the size of eQVzz/h, for the isotope's tabulated quadrupole moment Q (Stone, IAEA, INDC(NDS)-0833, 2021).", "The gradients are those of the magnetic state, whose order, uneven filling of the orbitals or slight distortion can give a site a gradient or an asymmetry that the structure's symmetry forbids. Where it makes a site's atoms differ, the largest is given. An NQR line leaves out the hyperfine field of that order, which would split it.", "The remaining notes are on the crystal's structure and ground state.", "r²SCAN can choose the wrong magnetic order, or give one to a crystal that really has none."], "caution": "The crystal's structure or ground state is in some doubt; see the notes after the results.", "structure": {"cell": {"a": 9.143, "c": 11.927}, "sites": [["K", "6a", 0, 0, 0.25], ["Ca", "18e", 0.3648, 0, 0.25], ["Rh", "6b", 0, 0, 0], ["O", "36f", 0.0379, 0.1986, 0.4102]], "relaxed_in": "r²SCAN", "starting_structure": "a guess, made by putting other elements into a known structure and scaling its cell"}, "values": {"sites": {"K": {"Vzz_1e21_V_per_m2": -7.05, "asymmetry": 0.0, "Vzz_axis": "along c", "isotope": "39K", "quadrupole_coupling_size_MHz": 10.3, "highest_NQR_line_MHz": 5.14}, "Ca": {"Vzz_1e21_V_per_m2": -4.18, "asymmetry": 0.67, "isotope": "43Ca", "quadrupole_coupling_size_MHz": 4.12, "highest_NQR_line_MHz": 0.841}, "Rh": {"Vzz_1e21_V_per_m2": -18.9, "asymmetry": 0.0}, "O": {"Vzz_1e21_V_per_m2": 8.79, "asymmetry": 0.5, "isotope": "17O", "quadrupole_coupling_size_MHz": 5.44, "highest_NQR_line_MHz": 1.56}}}, "ground_state": {"method": "r²SCAN", "program": "dft", "energy_above_hull_meV_per_atom": 72, "magnetic_order": "antiferromagnetic"}, "notes_on_the_results": {"notes": ["The remaining notes are on the crystal's structure and ground state.", "Without a U, the gap in r²SCAN of a compound with moments on an open d shell can be several times too narrow.", "The ground state leaves out spin–orbit coupling, which is strong on Rh, and can change or remove the moments, and with them the order and any gap."]}, "run_times": {"this_property": ["r²SCAN single point with electric field gradients (22 atoms, 128 k-points, spin-polarised): 21 s on 16 vCPUs (Intel Xeon)."]}}